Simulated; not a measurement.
{"formula": "Mg6Rh2Cu", "space_group": "P-3m1", "property": "relaxed structure and formation energy", "method": {"name": "r²SCAN", "program": "dft", "known_error": "On alloys and other crystals with few anions or none in our tests, it missed measured formation enthalpies by 0.05 eV per atom and volumes by 1.5% on average. Its competing phases and elements may have used any of our builds. Put on one zero, their energies agreed within 0.13 meV per atom in nine of ten, but about one magnetic run in fifty ended in another state."}, "notes": ["A learned potential took the relaxation's first steps, and DFT finished it. No distortion of lower symmetry was looked for, except any that an order of spins or orbitals brings, so the crystal may be unstable against one.", "The hull is built from a list of measured and predicted phases of these elements, in the same method. Most of those were relaxed by a learned potential and then loosely by DFT, which in a few left the potential's cell as it was.", "In our tests the cohesive energies of 22 transition metals missed by 0.4 eV per atom on average, and a compound carries its elements' errors in proportion.", "The states at the Fermi level are averaged over about 0.1 eV.", "A label such as Mg1 counts that element's sites, in the structure's order.", "The formation energy is relative to hcp Mg, fcc Rh and fcc Cu.", "Our list of phases has no other structure of this formula, so none was compared."], "structure": {"cell": {"a": 4.525, "c": 8.44}, "sites": [["Mg", "2c", 0, 0, 0.2993], ["Mg", "2d", "1/3", "2/3", 0.093], ["Mg", "2d", "1/3", "2/3", 0.4374], ["Rh", "2d", "1/3", "2/3", 0.7644], ["Cu", "1a", 0, 0, 0]], "relaxed_in": "r²SCAN", "before_relaxation": {"source": "a calculated one from the Alexandria database", "space_group": "P-3m1", "cell": {"a": 4.559, "c": 8.548}, "sites": [["Mg", "2c", 0, 0, 0.298], ["Mg", "2d", "1/3", "2/3", 0.0922], ["Mg", "2d", "1/3", "2/3", 0.4362], ["Rh", "2d", "1/3", "2/3", 0.7612], ["Cu", "1a", 0, 0, 0]]}}, "values": {"formation_energy_eV_per_atom": -0.271, "energy_above_hull_meV_per_atom": 60, "cohesive_energy_eV_per_atom": 3.05, "band_gap_eV": 0.0, "states_at_fermi_level_per_eV_per_atom": 0.47, "unenhanced_sommerfeld_coefficient_mJ_per_K2_per_mol_of_atoms": 1.12, "density_g_per_cm3": 4.61, "volume_Å3_per_atom": 16.63, "magnetic_order": "none", "dimensions_of_bonding": 3, "is_polar": false, "nearest_neighbours_Å": {"Mg–Cu": 2.53, "Mg–Rh": 2.67}, "neighbours": {"Mg1": "1 Cu at 2.53 Å, 3 Rh at 2.67 Å and 6 Mg (3 at 2.86 and 3 at 3.14 Å)", "Mg2": "3 Cu at 2.73 Å, 4 Rh (1 at 2.77 and 3 at 2.88 Å) and 7 Mg (1 at 2.91, 3 at 3.05 and 3 at 3.14 Å)", "Mg3": "4 Rh (1 at 2.76 and 3 at 3.12 Å) and 7 Mg (3 at 2.82, 3 at 2.86 and 1 at 2.91 Å)", "Rh": "11 Mg at 2.67 to 3.12 Å", "Cu": "8 Mg (2 at 2.53 and 6 at 2.73 Å) [cube]"}, "shortest_distances_of_other_pairs_Å": {"Rh–Cu": 3.28}, "lowest_mixture_of_other_formulas": [{"formula": "Mg4RhCu", "space_group": "I422", "share_of_atoms": 0.667, "formation_energy_eV_per_atom": -0.281, "structure_is_by_analogy": true}, {"formula": "Mg2Rh", "space_group": "I4/mmm", "share_of_atoms": 0.333, "formation_energy_eV_per_atom": -0.429, "structure_is_from": "the Materials Project"}], "energy_above_that_mixture_meV_per_atom": 60}, "notes_on_the_results": {"notes": ["No lower state came from starting with parallel or opposed spins."]}, "run_times": {"relaxation_and_ground_state": ["The learned potential PET-MAD, first guess at the structure, which DFT may not use (9 atoms): 11 s on 4 vCPUs (AMD EPYC).", "r²SCAN single point, 8 runs (9 atoms): from 10 s (243 k-points, light settings) to 22 s (726 k-points) on 4 vCPUs (Intel Xeon), summing to 2.0 min.", "r²SCAN single point, 4 runs (18 atoms, 144 k-points, spin-polarised, light settings): 10 to 27 s each on 16 vCPUs, summing to 61 s.", "r²SCAN relaxation, 2 runs (9 atoms): 12 s (320 k-points, 5 steps) and 12 s (726 k-points, 4 steps) on 16 vCPUs (Intel Xeon).", "r²SCAN single point with band energies (9 atoms, 375 k-points, bands at 208 k-points): 8 s on 16 vCPUs (AMD EPYC).", "Together these used 34 vCPU-minutes."]}}